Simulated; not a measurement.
{"formula": "Rb2CaPbF6", "space_group": "Fm-3m", "property": "spin–orbit splittings at the band edges", "method": {"name": "r²SCAN with spin–orbit coupling", "program": "dft", "known_error": "In our tests on 11 semiconductors with no atom heavier than tellurium, r²SCAN's split-off energies were typically 5% under the measured ones (in Carrier and Wei, arXiv:cond-mat/0403409), while its gaps are usually too narrow, and its spin splittings have had only one test against measurement (Sakano et al., arXiv:1205.3005)."}, "notes": ["The bands, and so the gap, were made self-consistent with spin–orbit coupling, with no atom moved.", "The crystal has an inversion, which with time reversal keeps every level twofold, so no band's spins are split.", "The remaining notes are on the crystal's structure and ground state.", "Without spin–orbit coupling, the gap in r²SCAN of a halide of Tl or Pb is typically about 10% too narrow.", "With spin–orbit coupling a gap in r²SCAN is usually too narrow, so it needn't be nearer the real one than the gap without."], "structure": {"cell": {"a": 9.245}, "sites": [["Rb", "8c", 0.25, 0.25, 0.25], ["Ca", "4a", 0, 0, 0], ["Pb", "4b", 0.5, 0.5, 0.5], ["F", "24e", 0.2401, 0, 0]], "relaxed_in": "r²SCAN", "starting_structure": "a calculated one from the Alexandria database"}, "values": {"r²SCAN_gap_without_the_coupling_eV": 5.43, "r²SCAN_gap_with_the_coupling_eV": 4.9, "valence_top_at": "L", "conduction_bottom_at": "L", "valence_spin_splitting_meV": 0, "valence_spin_splitting_coefficient_α_eV_Å": 0, "conduction_spin_splitting_meV": 0, "conduction_spin_splitting_coefficient_α_eV_Å": 0}, "ground_state": {"method": "r²SCAN", "program": "dft", "energy_above_hull_meV_per_atom": 37, "magnetic_order": "none"}, "notes_on_the_results": {"notes": ["Without the coupling, neither edge is a threefold level that lies clear of the other bands, so no split-off energy is given."]}, "run_times": {"this_property": ["r²SCAN+SOC single point with band energies (10 atoms, 4×4×4 k-mesh, with a search for the band edges over many further k-points): 10 s on 16 vCPUs (Intel Xeon)."]}}